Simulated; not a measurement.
{"formula": "C3H6BrLiN2", "space_group": "P2_1/c", "property": "refractive index and optical absorption", "method": {"name": "r²SCAN+rVV10 by independent particles, moved to HSE06's gap, without excitons, local fields, phonons or spin–orbit coupling", "program": "dft", "known_error": "In our tests on 54 crystals with direct gaps over 1.2 eV, it missed the refractive index measured below the gap by 3% on average, while Abbe numbers were about a quarter too high, and absorption near the edge was often only half the measured."}, "notes": ["Local fields would lower the index and the absorption most for light polarised perpendicular to its chains.", "The onsets rest on HSE06's gap, which is too narrow in such halides, and leave out excitons, which lower a real edge and so take back part of that error. In our tests on five, that gap lay from 1.5 eV under the measured edge of absorption to 0.3 above it.", "Coordinates of k are in the reciprocal axes of the conventional cell.", "The remaining notes are on the crystal's structure and ground state.", "The gap in r²SCAN+rVV10 is typically 20 to 30% too narrow, by our tests."], "values": {"refractive_index_at_long_wavelengths": 1.61, "electronic_permittivity": 2.58, "refractive_index_at_589_nm": 1.63, "refractive_index_at_589_nm_by_polarisation": {"at 21° from c": 1.56, "at 30° from a": 1.6, "along b": 1.72}, "birefringence_at_long_wavelengths": 0.149, "birefringence_at_589_nm": 0.159, "abbe_number": 45, "onset_of_direct_absorption_at_1_per_μm_eV": 5.97, "onset_above_band_gap_eV": 0.14, "onset_of_direct_absorption_at_10_per_μm_eV": 6.53, "direct_absorption_at_589_nm_per_μm": 0, "efficiency_of_an_ideal_solar_cell_0.5_μm_thick_by_direct_absorption_percent": 0.0}, "structure": {"cell": {"a": 4.132, "b": 17.246, "c": 8.595, "beta": 99.01}, "sites": [["Li", "4e", 0.2353, 0.061, 0.4328], ["C", "4e", 0.0141, 0.1331, 0.0062], ["C", "4e", 0.0771, 0.2354, 0.4198], ["C", "4e", 0.2937, 0.6846, 0.7485], ["N", "4e", 0.0804, 0.6991, 0.5986], ["N", "4e", 0.2093, 0.1755, 0.4339], ["H", "4e", 0.2058, 0.607, 0.4608], ["H", "4e", 0.1715, 0.6473, 0.8242], ["H", "4e", 0.1424, 0.0894, 0.9466], ["H", "4e", 0.1707, 0.1529, 0.1125], ["H", "4e", 0.358, 0.7397, 0.807], ["H", "4e", 0.5151, 0.6554, 0.7255], ["Br", "4e", 0.3112, 0.5078, 0.1977]], "relaxed_in": "r²SCAN+rVV10", "starting_structure": "a measured one from the Crystallography Open Database"}, "ground_state": {"method": "r²SCAN+rVV10", "program": "dft", "energy_above_hull_meV_per_atom": 216, "magnetic_order": "none"}, "notes_on_the_results": {"notes": ["Every transition is moved up by 0.99 eV, which makes the least direct gap 5.90 eV, as in HSE06. The band gap in HSE06 is 5.82 eV, and without phonons nothing is absorbed between the two.", "The transition across r²SCAN+rVV10's least direct gap, at a point near k = (0.4, 0, 0.27), is forbidden or nearly so: its Kane energy 2|p|²/m is under 0.01 eV. The first transition at that point whose mean Kane energy is 1 eV or more lies 1.42 eV higher.", "Some polarisation reaches 1 per μm at 5.93 eV, and at 6.06 eV all of them do, a spread of 0.13 eV. The first polarisation lies at 29° from a and the last at 27° from c, 79° apart.", "Up to 13 eV, the mean ε₂, smoothed by 0.1 eV, has peaks of 3.0 at 7.7 eV and 5.3 at 9.0 eV.", "The remaining notes are on the crystal's structure and ground state.", "Its volume ends 7% smaller than in the measured structure from which it began. The calculation leaves out thermal and zero-point expansion."]}, "run_times": {"this_property": ["HSE06 single point with band energies (52 atoms, 10 k-points, bands at 9 k-points): 26 s on 16 vCPUs (AMD EPYC).", "r²SCAN+rVV10 single point with independent-particle optics (52 atoms, 32 k-points, 214 bands, k·p interpolation between the k-points): 50 s on 16 vCPUs (AMD EPYC).", "r²SCAN+rVV10 single point with independent-particle optics (52 atoms, 32 k-points, 1 k-point for the optics, 90 empty bands): 50 s on 16 vCPUs (AMD EPYC).", "Together these used 34 vCPU-minutes."]}}